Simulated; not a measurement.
{"formula": "Rh3BiH", "space_group": "Pm-3m", "property": "orbital make-up of the electronic states", "method": {"name": "r²SCAN, with Löwdin's projections of the states", "program": "our DFT code", "known_error": "In our tests on 61 crystals, our DFT code and VASP agreed within 0.05 eV on a centre and 1 point on a share nine times in ten, but another choice of orbitals often changes a share by 10 to 60% of itself, and typically moves a centre by 0.1 eV, or by 0.3 for an early metal's d and 0.7 for a metal's p."}, "notes": ["Our DFT code projects the states on free atoms' orbitals, made orthogonal by Löwdin's method, and our own script averages over energy, so counts and shares are approximate.", "A shell's centre is the mean energy of the middle 80% of its filled states, over all its element's atoms, and its marks are the means around their 10% and 90% points. Its count includes its share of the bonds, so a formally empty shell has one too.", "Energies are from the Fermi level, and states are counted down to −12 eV, or −17 for Bi 6s and Bi 6p. A shell may have gaps between its marks, so its centre is a mean and needn't be a level. Weight in a distant band can pull a mark far out, and the centre too.", "Densities of states are of both spins, and are converged to about 5%, except beside narrow peaks and in dips. Those at the Fermi level are averaged over about 0.1 eV, so beside a steep edge they take in its tail.", "The rest of the states lies in shells that aren't named, such as most elements' outer s, or in no orbital, as between the atoms. Most metals' empty p shells aren't projected on, so their neighbours' counts and shares take in part of that weight.", "These states are calculated without spin–orbit coupling, which would split Bi 6p."], "structure": {"cell": {"a": 4.041}, "sites": [["Rh", "3c", 0, 0.5, 0.5], ["Bi", "1a", 0, 0, 0], ["H", "1b", 0.5, 0.5, 0.5]], "relaxed_in": "r²SCAN", "starting_structure": "a calculated one from the Open Quantum Materials Database"}, "values": {"filled_shells": {"Rh 4d": {"electrons_per_atom": 8.4, "centre_eV": -2.61, "lower_mark_eV": -5.1, "upper_mark_eV": -1.0}, "Bi 6s": {"electrons_per_atom": 1.7, "centre_eV": -12.0, "lower_mark_eV": -12.9, "upper_mark_eV": -4.7}, "Bi 6p": {"electrons_per_atom": 2.9, "centre_eV": -5.01, "lower_mark_eV": -6.4, "upper_mark_eV": -2.6}, "H 1s": {"electrons_per_atom": 1.1, "centre_eV": -7.8, "lower_mark_eV": -8.9, "upper_mark_eV": -4.2}}, "states_at_the_fermi_level_per_eV_per_atom": 0.61, "mean_states_per_eV_per_atom_in_ranges_from_the_fermi_level": {"−1.5 to 0 eV": 1.04, "−0.3 to 0 eV": 0.44, "0 to 0.3 eV": 0.58, "0 to 1.5 eV": 0.54}, "shares_at_the_fermi_level_percent": {"Rh 4d": 98, "Bi 6p": 1, "Bi 6s": 1, "the rest": 1}, "states_at_the_fermi_level_per_eV_per_atom_of_its_element": {"Rh 4d": 0.98, "Bi 6s": 0.018, "Bi 6p": 0.034, "H 1s": 0.001}}, "ground_state": {"method": "r²SCAN", "program": "our DFT code", "energy_above_hull_meV_per_atom": 0, "magnetic_order": "none"}, "notes_on_the_results": {"notes": ["Within 1.5 eV of the Fermi level the density of states, per eV and atom and averaged over about 0.1 eV, is highest (2.75) at −1.20 eV. It stays above half of that from −1.88 to −0.98 eV, which reaches beyond those 1.5 eV. Within 1.5 eV of the Fermi level it is lowest (0.27) at −0.50 eV."]}, "run_times": {"this_property": ["Our DFT code, r²SCAN single point with density of states (5 atoms, 9×9×9 k-mesh, 16×16×16 k-mesh for the density of states): 6 s on 4 vCPUs (AMD EPYC)."]}}